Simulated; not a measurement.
{"formula": "ZnVO3", "space_group": "Cmcm", "property": "refractive index and optical absorption", "method": {"name": "r²SCAN+U by independent particles, moved to HSE06's gap, without excitons, local fields, phonons or spin–orbit coupling", "program": "dft", "known_error": "We have no test on magnets, and in our tests on 54 other crystals with direct gaps over 1.2 eV, it missed the refractive index measured below the gap by 3% on average."}, "notes": ["In a magnet one shift for all transitions is crude, and those within an ion's own shell, which colour many such crystals, are missing.", "The onsets share the error of HSE06's gap. In our tests on seven magnetic oxides of Ti or V, HSE06's gap was 0.9 to 2.2 eV wider than the measured one.", "Coordinates of k are in the reciprocal axes of the conventional cell.", "The remaining notes are on the crystal's structure and ground state.", "r²SCAN+U can choose the wrong magnetic order, or give one to a crystal that really has none.", "A U can give moments to a compound with one d electron that really has none, as it does the metal SrVO₃, and VO₂, whose ions really pair."], "caution": "The crystal's structure or ground state is in some doubt; see the notes after the results.", "structure": {"cell": {"a": 5.267, "b": 10.139, "c": 5.217}, "sites": [["Zn", "4c", 0, 0.0775, 0.25], ["V", "4c", 0, 0.4281, 0.25], ["O", "4c", 0, 0.2653, 0.25], ["O", "8e", 0.2639, 0, 0]], "relaxed_in": "r²SCAN+U (U = 1 eV on V)", "starting_structure": "a guess, made by putting other elements into another crystal's structure, and relaxing or resizing it with learned potentials"}, "values": {"refractive_index_at_long_wavelengths": 1.89, "electronic_permittivity": 3.56, "refractive_index_at_589_nm": 1.93, "refractive_index_at_589_nm_by_polarisation": {"along a": 1.85, "along b": 2.04, "along c": 1.9}, "birefringence_at_long_wavelengths": 0.18, "birefringence_at_589_nm": 0.191, "abbe_number": 28, "onset_of_direct_absorption_at_1_per_μm_eV": 4.14, "onset_above_band_gap_eV": 0.25, "onset_of_direct_absorption_at_10_per_μm_eV": 4.3, "direct_absorption_at_589_nm_per_μm": 0, "efficiency_of_an_ideal_solar_cell_0.5_μm_thick_by_direct_absorption_percent": 0.0}, "ground_state": {"method": "r²SCAN+U", "program": "dft", "energy_above_hull_meV_per_atom": 5, "magnetic_order": "ferromagnetic", "kind_of_order_is_decided_in_this_method": false}, "notes_on_the_results": {"notes": ["Every transition is moved up by 1.69 eV, which makes the least direct gap 4.03 eV, as in HSE06. The band gap in HSE06 is 3.89 eV, and without phonons nothing is absorbed between the two.", "The transition across r²SCAN+U's least direct gap, at a point near k = (0.52, 0, 0), is weak: its Kane energy 2|p|²/m is 0.02 eV, as a mean over polarisations (0.00 along a, 0.05 along b and 0.00 along c). The first transition at that point whose mean Kane energy is 1 eV or more lies 2.26 eV higher.", "Some polarisation reaches 1 per μm at 4.12 eV, and at 4.20 eV all of them do, a spread of 0.08 eV. By axis, it is first reached at 4.12 eV along a, 4.15 eV along b and 4.20 eV along c.", "Up to 11 eV, the mean ε₂, smoothed, has peaks of 0.94 at 4.7 eV, 0.80 at 5.4 eV and 6.5 at 7.6 eV.", "The remaining notes are on the crystal's structure and ground state.", "The magnetic order is undecided, since the lowest states are too close to rank with confidence.", "The gap depends on the order: in r²SCAN+U and on the same k-points, another state, with opposed spins and no net moment, has a gap that is 0.19 eV wider."]}, "run_times": {"this_property": ["HSE06 single point with band energies (10 atoms, 48 k-points, bands at 4 k-points, spin-polarised): 58 s on 16 vCPUs (AMD EPYC).", "r²SCAN+U single point with independent-particle optics, 2 runs (10 atoms, 288 k-points, spin-polarised): 24 s (1 k-point for the optics, 25 empty bands) and 10 min (41 empty bands) on 4 vCPUs (AMD EPYC).", "Together these used 58 vCPU-minutes."]}}